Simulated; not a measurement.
{"formula": "LaYIr2Ga4", "space_group": "Amm2", "property": "electric field gradients and quadrupole couplings", "method": {"name": "r²SCAN", "program": "dft", "known_error": "These runs use's own PAW data, which differ from the ground state's."}, "notes": ["The gradients are for atoms at rest. Vzz is the tensor's principal value of largest size. A coupling is the size of eQVzz/h, for the isotope's tabulated quadrupole moment Q (Stone, IAEA, INDC(NDS)-0833, 2021). A site's number counts its element's sites in the structure's order.", "Spin–orbit coupling is left out, which can move the gradients at and beside Ir. In our tests it moved some heavy elements' by next to nothing, and Bi's in Bi₂Se₃ by over half."], "caution": "Some of these results are doubtful; see the notes after them.", "values": {"sites": {"La": {"Vzz_1e21_V_per_m2": 7.45, "asymmetry": 0.51, "isotope": "139La", "quadrupole_coupling_size_MHz": 37.1, "highest_NQR_line_MHz": 7.73}, "Y": {"Vzz_1e21_V_per_m2": -10.0, "asymmetry": 0.97}, "Ir1": {"Vzz_1e21_V_per_m2": 22.3, "asymmetry": 0.51, "Vzz_axis": "along c (towards a neighbouring La)", "isotope": "191Ir", "quadrupole_coupling_size_MHz": 440, "highest_NQR_line_MHz": 229}, "Ir2": {"Vzz_1e21_V_per_m2": -10.9, "asymmetry": 0.08, "Vzz_axis": "along b", "isotope": "191Ir", "quadrupole_coupling_size_MHz": 215, "highest_NQR_line_MHz": 108}, "Ga1": {"Vzz_1e21_V_per_m2": 6.17, "asymmetry": 0.32, "isotope": "69Ga", "quadrupole_coupling_size_MHz": 25.5, "highest_NQR_line_MHz": 13.0}, "Ga2": {"Vzz_1e21_V_per_m2": 7.48, "asymmetry": 0.38, "isotope": "69Ga", "quadrupole_coupling_size_MHz": 30.9, "highest_NQR_line_MHz": 15.8}}}, "structure": {"cell": {"a": 7.071, "b": 4.247, "c": 10.308}, "sites": [["La", "2a", 0, 0, 0], ["Y", "2b", 0.5, 0, 0.1449], ["Ir", "2a", 0, 0, 0.2777], ["Ir", "2b", 0.5, 0, 0.8612], ["Ga", "4c", 0.2012, 0, 0.7204], ["Ga", "4c", 0.3114, 0, 0.4221]], "relaxed_in": "r²SCAN", "starting_structure": "a calculated one from the Open Quantum Materials Database"}, "ground_state": {"method": "r²SCAN", "program": "dft", "energy_above_hull_meV_per_atom": 63, "magnetic_order": "none"}, "notes_on_the_results": {"notes": ["By Löwdin's projections in the DFT code, Ir1's d orbitals hold 8.09 electrons, and dxy + dx²−y² − (dxz + dyz)/2 − dz² is 0.00, with z along the axis of Vzz; Ir2's d orbitals hold 8.12 electrons, and dxy + dx²−y² − (dxz + dyz)/2 − dz² is −0.02, with z along the axis of Vzz. These counts move charge from anions to cations, so they compare only between sites with like neighbours, and to about 0.03 electron. A positive imbalance makes Vzz more positive, but uneven p orbitals, which aren't counted, often outweigh it.", "The gradient at Ir1 and Ir2 is less sure than the known error says.", "At La, Y, Ga1 and Ga2, a coarser mesh of k-points may change the gradient by up to a quarter, or by 0.04 × 10²¹ V/m² where it is small.", "Where the asymmetry is near 1, Vzz's sign and axis say little."]}, "run_times": {"this_property": ["r²SCAN single point with electric field gradients (8 atoms, 2,700 k-points): 2.2 min on 4 vCPUs (Intel Xeon).", "r²SCAN single point with electric field gradients on a coarser k-mesh as a check (8 atoms, 1,344 k-points): 65 s on 4 vCPUs (Intel Xeon).", "r²SCAN single point (8 atoms, 576 k-points): 53 s on 4 vCPUs (AMD EPYC).", "Together these used 17 vCPU-minutes."]}}